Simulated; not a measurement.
{"formula": "Ac2SnCl2", "space_group": "P-3m1", "property": "Mössbauer parameters", "of": {"nucleus": "119Sn"}, "method": {"name": "r²SCAN+rVV10", "program": "dft", "known_error": "In our tests its isomer shifts missed 27 measured ones by 0.12 mm/s on average, and its splittings were typically a quarter off, and too large for tin(II)."}, "notes": ["The parameters are for atoms at rest. Velocities are for the γ ray of 23.87 keV. The splitting has the sign of eQVzz, for the excited level's tabulated quadrupole moment Q of −132 mb (Stone, IAEA, INDC(NDS)-0833, 2021).", "The isomer shift is against CaSnO₃ or SnO₂, from the density at the nucleus by a straight line that is fitted to the measured shifts of 27 sites. How well it ranks similar crystals hasn't been tested.", "Spin–orbit coupling is left out, which can move the gradients at and beside Sn. In our tests it moved some heavy elements' by next to nothing, and Bi's in Bi₂Se₃ by over half."], "caution": "The crystal's structure or ground state is in some doubt; see the notes after the results.", "structure": {"cell": {"a": 4.877, "c": 8.165}, "sites": [["Ac", "2d", "1/3", "2/3", 0.223], ["Sn", "1a", 0, 0, 0], ["Cl", "2d", "1/3", "2/3", 0.6139]], "relaxed_in": "r²SCAN+rVV10", "starting_structure": "a calculated one from the Alexandria database"}, "values": {"sites": {"Sn": {"isomer_shift_mm_per_s": 1.83, "quadrupole_splitting_mm_per_s": 0.0, "Vzz_1e21_V_per_m2": -0.038, "asymmetry": 0, "Vzz_axis": "along c"}}}, "ground_state": {"method": "r²SCAN+rVV10", "program": "dft", "energy_above_hull_meV_per_atom": 12, "magnetic_order": "none"}, "notes_on_the_results": {"notes": ["By Löwdin's projections, Sn's valence shell holds 1.30 s and 3.28 p electrons, of which the p orbital along the axis of Vzz holds 1.13 electrons, and the two across it 1.08 each on average. These counts move charge from anions to cations, so they compare only between sites with like neighbours, and to about 0.03 electron. In our tests an imbalance of under 0.2 electron followed the gradient poorly. In a few test crystals an s electron was worth about +3.6 mm/s of shift, and a p electron −0.4.", "The remaining notes are on the crystal's structure and ground state.", "At its size, the gap in r²SCAN+rVV10 is typically 20 to 40% too narrow, by our tests, and can be under half the real one."]}, "run_times": {"this_property": ["r²SCAN+rVV10 single point with electric field gradients (5 atoms, 288 k-points): 19 s on 4 vCPUs (Intel Xeon).", "r²SCAN+rVV10 single point (5 atoms, 288 k-points): 17 s on 4 vCPUs (Intel Xeon).", "Together these used 2.4 vCPU-minutes."]}}